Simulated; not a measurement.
{"formula": "La2SnI2", "space_group": "P-3m1", "property": "effective masses", "method": {"name": "r²SCAN+rVV10 without spin–orbit coupling or phonons, as the bare bands' conductivity masses, averaged over each edge's carriers at 300 K", "program": "The DFT code and BoltzTraP2 26.3.1", "known_error": "In our tests against HSE06 with spin–orbit coupling, r²SCAN's mean masses were 8% off for the electrons of 12 semiconductors and 13% off for the holes of nine, which were mostly too light."}, "notes": ["A carrier's mass is the harmonic mean over directions.", "The distance to the next band is the least at one k-point, among the states within 0.1 eV of the edge.", "Spin–orbit coupling on its heavy atoms can change the masses markedly.", "Spin–orbit coupling splits a degenerate valence top, and can make the holes' density-of-states mass lighter.", "The remaining notes are on the crystal's structure and ground state.", "The ground state's two gaps alone don't show whether spin–orbit coupling has inverted the bands.", "With spin–orbit coupling a gap in r²SCAN+rVV10 is usually too narrow, unless the bands are inverted, so it needn't be nearer the real one than the gap without."], "caution": "The crystal's structure or ground state is in some doubt; see the notes after the results.", "values": {"electron_mass_mₑ": 0.36, "electron_masses_by_direction_mₑ": {"in the ab plane": 0.28, "along c": 0.87}, "electron_density_of_states_mass_mₑ": 1.1, "effective_density_of_conduction_states_at_300_K_per_cm3": 2.8e+19, "conduction_bottom_at": "M", "distance_to_the_next_conduction_band_eV": 1.39, "hole_mass_mₑ": 1.6, "hole_masses_by_direction_mₑ": {"in the ab plane": 1.1, "along c": 16}, "hole_density_of_states_mass_mₑ": 3.1, "effective_density_of_valence_states_at_300_K_per_cm3": 1.3e+20, "valence_top_at": "Γ", "distance_to_the_next_valence_band_eV": 0.0}, "structure": {"cell": {"a": 4.623, "c": 10.883}, "sites": [["La", "2d", "1/3", "2/3", 0.1655], ["Sn", "1a", 0, 0, 0], ["I", "2d", "1/3", "2/3", 0.6539]], "relaxed_in": "r²SCAN+rVV10", "starting_structure": "a calculated one from the Alexandria database"}, "ground_state": {"method": "r²SCAN+rVV10", "program": "dft", "energy_above_hull_meV_per_atom": 0, "magnetic_order": "none"}, "notes_on_the_results": {"notes": ["Two bands meet at the valence top, to within 5 meV.", "The remaining notes are on the crystal's structure and ground state.", "In r²SCAN+rVV10, a gap as narrow as this crystal's is often half the real one, or less."]}, "run_times": {"this_property": ["r²SCAN+rVV10 single point with band energies (5 atoms, 144 k-points, bands at 31 k-points): 18 s on 4 vCPUs (Intel Xeon).", "r²SCAN+rVV10 single point with band energies, 5 runs (5 atoms, 144 k-points): from 13 s (bands at 320 k-points) to 19 s (bands at 255 k-points) on 16 vCPUs (Intel Xeon), summing to 80 s.", "BoltzTraP2, band interpolation and Boltzmann transport (5 atoms, 3 bands, 667 irreducible k-points): 14 s on 4 vCPUs (AMD EPYC).", "Together these used 23 vCPU-minutes."]}}